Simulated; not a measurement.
{"formula": "MnS", "space_group": "F-43m", "property": "cell", "units": {"volume": "Å³ per atom", "a": "Å"}, "notes": ["The measured volume is a single paper's, mostly at room temperature, and other papers' can differ from it by 1 or 2%.", "A calculated cell leaves out zero-point and thermal expansion, unless its method names them.", "The starting structure is a measured one from the Crystallography Open Database, with 2 atoms in the primitive cell.", "The ground states with a U are in PBE+U (U = 3.9 eV on Mn).", "Each ground state has the lowest of a few collinear magnetic orders, which needn't be the real crystal's.", "A method without structure_from relaxed the crystal itself. Its time sums all of its runs on this crystal, with any search of magnetic orders. A method with structure_from starts from that ground state, whose runs its time leaves out, and so does one with relaxed_again_from, which then relaxes the crystal by its own method. Runs on elements and free atoms, which many crystals share, are mostly left out too. Machines differ, so like runs' times can differ severalfold. K-points are counted before symmetry."], "calculated": {"the local density approximation": [{"method": "LDA", "program": "our DFT code", "notes": ["The ground state's runs didn't search the filling of the open d or f shell, so a state of lower energy, perhaps with a gap, may have been missed."], "values": {"volume": 14.42, "a": 4.868}, "magnetic_order": "ferromagnetic, undecided", "vCPU_hours": 1.4, "longest_run": "Our DFT code, LDA relaxation (4 atoms, 784 k-points, spin-polarised, 16 steps): 7.2 min on 4 vCPUs (Intel Xeon)"}], "GGAs": [{"method": "AM05", "program": "VASP 6.6.1", "values": {"volume": 19.4, "a": 5.374}, "magnetic_order": "antiferromagnetic"}, {"method": "BLYP", "program": "our DFT code", "values": {"volume": 21.74, "a": 5.582}, "magnetic_order": "antiferromagnetic", "vCPU_hours": 0.74, "longest_run": "Our DFT code, BLYP relaxation (8 atoms, 75 k-points, spin-polarised, 5 steps): 77 s on 4 vCPUs (Intel Xeon)"}, {"method": "PBE", "program": "our DFT code", "values": {"volume": 20.53, "a": 5.476}, "magnetic_order": "antiferromagnetic", "vCPU_hours": 0.28, "longest_run": "Our DFT code, PBE relaxation (8 atoms, 75 k-points, spin-polarised, 6 steps): 25 s on 4 vCPUs (AMD EPYC)"}, {"method": "PBEsol", "program": "our DFT code", "values": {"volume": 19.16, "a": 5.351}, "magnetic_order": "antiferromagnetic", "vCPU_hours": 0.84, "longest_run": "Our DFT code, PBEsol relaxation (2 atoms, 17×17×17 k-mesh, spin-polarised, 4 steps): 76 s on 4 vCPUs (Intel Xeon)"}, {"method": "revPBE", "program": "our DFT code", "values": {"volume": 21.4, "a": 5.553}, "magnetic_order": "antiferromagnetic", "vCPU_hours": 0.62, "longest_run": "Our DFT code, revPBE single point with band energies (8 atoms, 256 k-points, bands at 39 k-points, spin-polarised): 93 s on 4 vCPUs (Intel Xeon)"}, {"method": "RPBE", "program": "our DFT code", "values": {"volume": 21.69, "a": 5.578}, "magnetic_order": "antiferromagnetic", "vCPU_hours": 0.51, "longest_run": "Our DFT code, RPBE relaxation (8 atoms, 75 k-points, spin-polarised, 5 steps): 77 s on 4 vCPUs (Intel Xeon)"}], "GGAs with dispersion forces": [{"method": "BEEF-vdW", "program": "VASP 6.6.1", "values": {"volume": 21.57, "a": 5.567}, "magnetic_order": "antiferromagnetic"}, {"method": "optB86b-vdW", "program": "VASP 6.6.1", "values": {"volume": 20.05, "a": 5.434}, "magnetic_order": "antiferromagnetic"}, {"method": "optB88-vdW", "program": "VASP 6.6.1", "values": {"volume": 20.4, "a": 5.464}, "magnetic_order": "antiferromagnetic"}, {"method": "PBE+D3", "program": "our DFT code", "caution": "Some of these results are doubtful; see the notes after them.", "values": {"volume": 19.4, "a": 5.374}, "magnetic_order": "antiferromagnetic", "vCPU_hours": 0.31, "longest_run": "Our DFT code, PBE+D3 relaxation (2 atoms, 17×17×17 k-mesh, spin-polarised, 5 steps): 53 s on 4 vCPUs (Intel Xeon)", "notes_on_the_results": {"notes": ["D3's coefficients change steeply with this crystal's size, which may have given it a false cell, energy, modulus or magnetic order."]}}, {"method": "rev-vdW-DF2", "program": "VASP 6.6.1", "values": {"volume": 20.03, "a": 5.432}, "magnetic_order": "antiferromagnetic"}, {"method": "revPBE+D3", "program": "our DFT code", "caution": "Some of these results are doubtful; see the notes after them.", "values": {"volume": 19.11, "a": 5.347}, "magnetic_order": "antiferromagnetic", "vCPU_hours": 1.1, "longest_run": "Our DFT code, revPBE+D3 relaxation (8 atoms, 60 k-points, spin-polarised, 8 steps): 95 s on 4 vCPUs (Intel Xeon)", "notes_on_the_results": {"notes": ["D3's coefficients change steeply with this crystal's size, which may have given it a false cell, energy, modulus or magnetic order."]}}, {"method": "rVV10", "program": "VASP 6.6.1", "values": {"volume": 20.49, "a": 5.473}, "magnetic_order": "antiferromagnetic"}, {"method": "vdW-DF-cx", "program": "VASP 6.6.1", "values": {"volume": 19.77, "a": 5.408}, "magnetic_order": "antiferromagnetic"}, {"method": "vdW-DF2", "program": "VASP 6.6.1", "values": {"volume": 22.1, "a": 5.612}, "magnetic_order": "antiferromagnetic"}, {"method": "vdW-DF3-opt2", "program": "VASP 6.6.1", "values": {"volume": 19.85, "a": 5.415}, "magnetic_order": "antiferromagnetic"}], "meta-GGAs": [{"method": "LAK", "program": "VASP 6.6.1", "values": {"volume": 22.32, "a": 5.631}, "magnetic_order": "antiferromagnetic"}, {"method": "MS2", "program": "VASP 6.6.1", "values": {"volume": 21.08, "a": 5.524}, "magnetic_order": "antiferromagnetic"}, {"method": "OFR2", "program": "VASP 6.6.1", "values": {"volume": 19.96, "a": 5.425}, "magnetic_order": "antiferromagnetic"}, {"method": "revTPSS", "program": "VASP 6.6.1", "values": {"volume": 20.64, "a": 5.486}, "magnetic_order": "antiferromagnetic"}, {"method": "r²SCAN", "program": "our DFT code", "values": {"volume": 21.27, "a": 5.541}, "magnetic_order": "antiferromagnetic", "vCPU_hours": 0.4, "longest_run": "Our DFT code, r²SCAN relaxation (8 atoms, 75 k-points, spin-polarised, 5 steps): 51 s on 4 vCPUs (Intel Xeon)"}, {"method": "r²SCAN+D3", "program": "our DFT code", "values": {"volume": 20.85, "a": 5.504}, "magnetic_order": "antiferromagnetic", "vCPU_hours": 0.8, "longest_run": "Our DFT code, r²SCAN+D3 relaxation (8 atoms, 75 k-points, spin-polarised, 6 steps): 2.4 min on 4 vCPUs (Intel Xeon)"}, {"method": "r²SCAN+D4", "program": "our DFT code", "values": {"volume": 20.97, "a": 5.515}, "magnetic_order": "antiferromagnetic", "vCPU_hours": 0.59, "longest_run": "Our DFT code, r²SCAN+D4 relaxation (8 atoms, 75 k-points, spin-polarised, 6 steps): 99 s on 4 vCPUs (Intel Xeon)"}, {"method": "r²SCAN+rVV10", "program": "our DFT code", "values": {"volume": 20.97, "a": 5.515}, "magnetic_order": "antiferromagnetic", "vCPU_hours": 1.0, "longest_run": "Our DFT code, r²SCAN+rVV10 relaxation (8 atoms, 75 k-points, spin-polarised, 6 steps): 4.1 min on 4 vCPUs (Intel Xeon)"}, {"method": "SCAN", "program": "VASP 6.6.1", "values": {"volume": 21.05, "a": 5.522}, "magnetic_order": "antiferromagnetic"}], "functionals with a Hubbard U": [{"method": "PBE+U", "program": "our DFT code", "values": {"volume": 23.08, "a": 5.694}, "magnetic_order": "antiferromagnetic", "vCPU_hours": 0.16, "longest_run": "Our DFT code, PBE+U single point with band energies (8 atoms, 256 k-points, bands at 38 k-points, spin-polarised): 29 s on 4 vCPUs (AMD EPYC)"}], "hybrid functionals": [{"method": "B3LYP", "program": "our DFT code", "values": {"volume": 22.77, "a": 5.669}, "magnetic_order": "antiferromagnetic", "vCPU_hours": 2.2, "longest_run": "Our DFT code, B3LYP relaxation (8 atoms, 32 k-points, spin-polarised, 5 steps): 2.5 min on 16 vCPUs (Intel Xeon)"}, {"method": "HSE06", "program": "our DFT code", "values": {"volume": 22.14, "a": 5.616}, "magnetic_order": "antiferromagnetic", "vCPU_hours": 3.7, "longest_run": "Our DFT code, HSE06 relaxation (8 atoms, 32 k-points, spin-polarised, 4 steps): 5.3 min on 16 vCPUs (Intel Xeon)"}, {"method": "HSE06+D3", "program": "our DFT code", "values": {"volume": 21.1, "a": 5.527}, "magnetic_order": "antiferromagnetic", "vCPU_hours": 2.9, "longest_run": "Our DFT code, r²SCAN+rVV10 relaxation (8 atoms, 75 k-points, spin-polarised, 6 steps): 4.1 min on 4 vCPUs (Intel Xeon)"}, {"method": "HSEsol", "program": "our DFT code", "values": {"volume": 21.38, "a": 5.551}, "magnetic_order": "antiferromagnetic", "vCPU_hours": 3.0, "longest_run": "Our DFT code, HSEsol relaxation (8 atoms, 32 k-points, spin-polarised, 4 steps): 5.6 min on 16 vCPUs (Intel Xeon)"}, {"method": "PBE0", "program": "our DFT code", "values": {"volume": 22.11, "a": 5.613}, "magnetic_order": "antiferromagnetic", "vCPU_hours": 3.7, "longest_run": "Our DFT code, PBE0 relaxation (8 atoms, 32 k-points, spin-polarised, 4 steps): 4.5 min on 16 vCPUs (Intel Xeon)"}, {"method": "r²SCAN0", "program": "our DFT code", "values": {"volume": 22.26, "a": 5.626}, "magnetic_order": "antiferromagnetic", "vCPU_hours": 3.5, "longest_run": "Our DFT code, r²SCAN0 relaxation (8 atoms, 32 k-points, spin-polarised, 4 steps): 5.2 min on 16 vCPUs (Intel Xeon)"}, {"method": "r²SCANh", "program": "our DFT code", "values": {"volume": 21.77, "a": 5.585}, "magnetic_order": "antiferromagnetic", "vCPU_hours": 1.7, "longest_run": "Our DFT code, r²SCANh relaxation (8 atoms, 32 k-points, spin-polarised, 4 steps): 1.8 min on 16 vCPUs (Intel Xeon)"}]}, "without_a_value": [{"methods": ["r²SCAN-L in VASP"], "why": "Our set-up doesn't run it."}]}